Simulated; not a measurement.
{"formula": "Ba7In2Se6F8", "space_group": "C2/m", "property": "large polarons", "method": {"name": "r²SCAN, by Fröhlich's model and Feynman's solution of it, from the band masses, the Born charges and the vibrations at Γ", "program": "dft", "known_error": "In our tests on six simple semiconductors and halides, the electrons' coupling lay within 20% of the value that follows from measurements in five (listed by Devreese, arXiv:cond-mat/0004497) and was half of it in CuCl (whose measured phonon we took from memory), and holes, edges of d or f bands and compounds of Pb, Bi or Po weren't tested."}, "notes": ["Spin–orbit coupling is left out. Where an edge is made of the levels of In or Se, other than s levels, it can change that carrier's mass severalfold, and the other values change with the mass.", "Masses are in electron masses, at the polar phonons' energy from each band edge, and α is the Fröhlich coupling. The model leaves out short-range forces, which can trap a carrier whatever its α.", "The remaining notes are on the crystal's structure and ground state.", "The gap in r²SCAN is typically 20 to 30% too narrow, by our tests."], "caution": "Some of these results are doubtful; see the notes after them.", "structure": {"cell": {"a": 24.162, "b": 4.412, "c": 10.941, "beta": 106.85}, "sites": [["Ba", "2a", 0, 0, 0], ["Ba", "4i", 0.1721, 0, 0.24], ["Ba", "4i", 0.3654, 0, 0.0988], ["Ba", "4i", 0.4578, 0, 0.6457], ["In", "4i", 0.1716, 0, 0.624], ["Se", "4i", 0.0674, 0, 0.6336], ["Se", "4i", 0.2383, 0, 0.8496], ["Se", "4i", 0.3113, 0, 0.4994], ["F", "4i", 0.064, 0, 0.2604], ["F", "4i", 0.113, 0, 0.9968], ["F", "4i", 0.3835, 0, 0.836], ["F", "4i", 0.4766, 0, 0.1203]], "relaxed_in": "r²SCAN", "starting_structure": "a measured one from the Crystallography Open Database"}, "values": {"electron_frohlich_coupling": 2.63, "electron_polaron_binding_meV": 66, "electron_polaron_mass_m_e": 0.74, "hole_frohlich_coupling": 5.11, "hole_polaron_binding_meV": 134, "hole_polaron_mass_m_e": null, "mean_longitudinal_polar_phonon_meV": 24}, "ground_state": {"method": "r²SCAN", "program": "dft", "energy_above_hull_meV_per_atom": 0, "magnetic_order": "none"}, "notes_on_the_results": {"notes": ["ε∞ is 4.37 and ε₀ is 14.1, and 1/ε∞ − 1/ε₀, as a mean over directions, is 0.157. The longitudinal polar modes that screen most lie between 11 and 36 meV. One mean stands for them only roughly.", "Electrons, at Γ: the conductivity mass is 0.37, and α uses ⟨√m⟩² = 0.46. Summed over the polar modes, α is 2.63, and with a mean phonon of 24 meV the length √(ħ/2mω) is 18.6 Å. The polaron is bound by 65.9 meV, and its mass is 0.74. With the band's anisotropy, the coupling is taken to add to the polaron's mass as α = 3.20 would in a round band. By direction and band, the masses run from about 0.18 to 1.4 or more, so one mass stands for them only roughly.", "Holes, at Γ: the conductivity mass is 1.2, and α uses ⟨√m⟩² = 1.7. Summed over the polar modes, α is 5.11, and with a mean phonon of 24 meV the length √(ħ/2mω) is 9.5 Å. The polaron is bound by 134 meV, and its mass is 33. With the band's anisotropy, the coupling is taken to add to the polaron's mass as α = 7.87 would in a round band. By direction and band, the masses run from about 0.43 to 12 or more, so one mass stands for them only roughly. The polaron's mass counts as no value, since at so strong a coupling it rises steeply with any error in α, and the carrier may trap itself."]}, "run_times": {"this_property": ["r²SCAN DFPT Γ-point phonons, permittivity and Born charges with their ground state (23 atoms, 36 k-points, further k-points of its own for the field's response): 4.9 min on 16 vCPUs (AMD EPYC).", "r²SCAN single point with band energies, 3 runs (23 atoms, 25 k-points): from 9 s (bands at 11 k-points) to 44 s (bands at 105 k-points) on 16 vCPUs (AMD EPYC), summing to 63 s.", "Together these used 96 vCPU-minutes."]}}